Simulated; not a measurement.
{"formula": "BiOCl", "space_group": "P4/nmm", "property": "the electronic and static permittivities, Born charges and optical vibrations at Γ", "method": {"name": "the dielectric response, starting from the crystal as relaxed in PBE+D3", "program": "our DFT code", "run_in": "PBE+D3", "as_run": ["Our DFT code calculated the response to a field and the vibrations at Γ by perturbation theory in PBE+D3, for the relaxed crystal."], "by_quantity": ["birefringence: PBE+D3, of the electrons alone, at long wavelengths; in size", "refractive index: PBE+D3, of the electrons alone, at long wavelengths"], "in_general": "Perturbation theory gives the electronic permittivity and, except in most magnets, the Born charges. Where it can't take the ground state's functional, another stands in. Harmonic vibrations give the ions' part. Against measurements, r²SCAN's electronic permittivity was typically 5% off (HSE06's 2%), at worst 31% high or 66% low, and the top frequency 3%. Across 120 crystals, r²SCAN's static permittivity was typically 4% off below 20, and 21% above. Our DFT code gives the electrons' response and force constants. A repeat uses VASP. Our own scripts take slopes where runs give only forces or Berry phases, impose symmetry and sum rules, find the modes, and apply Gonze and Lee's formulas."}, "notes": ["Our DFT code calculated the response to a field and the vibrations at Γ by perturbation theory in PBE+D3, for the relaxed crystal."], "values": {"electronic_permittivity": 6.13, "static_permittivity": 41.6, "refractive_index": 2.476, "birefringence": 0.283, "lowest_optical_vibration_at_Γ_in_cm⁻¹": 68, "highest_vibration_at_Γ_without_the_longitudinal_shift_in_cm⁻¹": 465, "highest_vibration_at_Γ_with_the_longitudinal_shift_in_cm⁻¹": 516}, "structure": {"origin_choice": 2, "cell": {"a": 3.906, "c": 7.348}, "sites": [["Bi", "2c", 0.25, 0.25, 0.1728], ["O", "2a", 0.75, 0.25, 0], ["Cl", "2c", 0.25, 0.25, 0.6462]], "relaxed_in": "PBE+D3", "starting_structure": "a measured one from the Crystallography Open Database"}, "notes_on_the_results": {"notes": ["Electronic permittivity ε∞, with the ions held: 6.59 in the plane of a and b and 5.21 along c, with a mean of 6.13. Well below the gap and above the vibrations, the mean gives a refractive index of 2.476, and the birefringence is 0.283, with the lower index for a field along c.", "Born charges in e, as means over directions: Bi +4.78 (principal values +3.60, +5.37 and +5.37), O −2.89 (principal values −3.28, −3.28 and −2.11), Cl −1.89 (principal values −2.09, −2.09 and −1.49).", "Static permittivity, with the ions free and the cell held: 55.7 in the plane of a and b and 13.3 along c, with a mean of 41.6. Of the 35.4 that the ions add to the mean, 28.6 comes from the vibration at 86 cm⁻¹ (kinetic energy 80% Cl and 17% Bi) and 4.15 from that at 283 cm⁻¹ (91% O). The polar vibrations' mean frequency, weighted by what each adds and taken over inverse squares, is 94 cm⁻¹.", "Optical vibrations at Γ, without the longitudinal shift, in cm⁻¹: 68 (×2), 86* (×2), 129*, 145, 147 (×2), 196, 283* (×2), 386, 438 (×2), 465*. Those marked * are infrared-active. The lowest one's kinetic energy is 100% Bi, and the highest one's 93% O. With the field that a long polar wave brings, the highest frequency in any direction is 516 cm⁻¹."]}, "run_times": {"this_calculation": ["Our DFT code, PBE+D3 DFPT Γ-point phonons, permittivity and Born charges with their ground state (6 atoms, 128 k-points, 128-point k-mesh for the field's response in a reduced basis): 1.9 min on 4 vCPUs (Intel Xeon)."]}}